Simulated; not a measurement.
{"formula": "Ba4TiRe2O12", "space_group": "R-3m", "property": "relaxed structure and formation energy", "method": {"name": "r²SCAN+U (U = 1.4 eV on Ti)", "program": "dft", "known_error": "On oxides and halides with a U in our tests, it missed measured formation enthalpies by 0.03 eV per atom and volumes by 1% on average. Its competing phases and elements may have used any of our builds. Put on one zero, their energies agreed within 0.13 meV per atom in nine of ten, but about one magnetic run in fifty ended in another state."}, "notes": ["A learned potential took the relaxation's first steps, and DFT finished it. No distortion of lower symmetry was looked for, except any that an order of spins or orbitals brings, so the crystal may be unstable against one.", "The values with spin–orbit coupling rest on a further run, with no atom moved and the spins started along c. All the others leave it out.", "The hull is built from a list of measured and predicted phases of these elements, in the same method. Most of those were relaxed by a learned potential and then loosely by DFT, which in a few left the potential's cell as it was.", "The energies of the metals with a U, and of O₂, F₂ and Cl₂, each have a shift that is fitted to measured formation enthalpies.", "The states at the Fermi level are averaged over about 0.1 eV.", "A label such as Ba1 counts that element's sites, in the structure's order.", "The formation energy is relative to bcc Ba, Ti's fitted energy, hcp Re and O₂'s fitted energy.", "Our list of phases has no other structure of this formula, so none was compared.", "The magnetic orders were compared without spin–orbit coupling, which is strong on Re, and can change which is lowest.", "r²SCAN+U can choose the wrong magnetic order, or give one to a crystal that really has none."], "caution": "Some of these results are doubtful; see the notes after them.", "values": {"formation_energy_eV_per_atom": -2.811, "energy_above_hull_meV_per_atom": 6, "band_gap_eV": 0.0, "states_at_fermi_level_per_eV_per_atom": 0.27, "unenhanced_sommerfeld_coefficient_mJ_per_K2_per_mol_of_atoms": 0.63, "density_g_per_cm3": 7.43, "volume_Å3_per_atom": 13.67, "magnetic_order": "ferromagnetic", "kind_of_order_is_decided_in_this_method": true, "net_moment_μB_per_formula_unit": 2.0, "formation_energy_with_spin_orbit_eV_per_atom": -2.806, "band_gap_with_spin_orbit_eV": 0.0, "states_at_fermi_level_with_spin_orbit_per_eV_per_atom": 0.31, "dimensions_of_bonding": 3, "is_polar": false, "nearest_neighbours_Å": {"Re–O": 1.83, "Ti–O": 2.01, "Ba–O": 2.75}, "neighbours": {"Ba1": "12 O (3 at 2.84, 6 at 2.87 and 3 at 3.02 Å) [BaO₁₂ anticuboctahedron]", "Ba2": "12 O (3 at 2.75, 3 at 2.84 and 6 at 2.85 Å) [BaO₁₂ cuboctahedron]", "Ti": "6 O at 2.01 Å [TiO₆ octahedron]", "Re": "6 O (3 at 1.83 and 3 at 2.04 Å) [ReO₆ octahedron, uneven bonds, angles 88 to 95°]", "O1": "1 Re at 1.83 Å and 4 Ba (1 at 2.75, 1 at 2.84 and 2 at 2.87 Å)", "O2": "1 Ti at 2.01 Å, 1 Re at 2.04 Å (Ti–O–Re 178°) and 4 Ba (1 at 2.84, 2 at 2.85 and 1 at 3.02 Å)"}, "shortest_distances_of_other_pairs_Å": {"Ba–Re": 3.49, "Ba–Ti": 3.5, "Ba–Ba": 3.79}, "lowest_mixture_of_other_formulas": [{"formula": "Ba3Re2O9", "space_group": "R-3m", "share_of_atoms": 0.737, "formation_energy_eV_per_atom": -2.604, "structure_is_from": "the Materials Project"}, {"formula": "BaTiO3", "space_group": "R3m", "share_of_atoms": 0.263, "formation_energy_eV_per_atom": -3.412, "structure_is_from": "the Materials Project"}], "energy_above_that_mixture_meV_per_atom": 6}, "structure": {"cell": {"a": 5.699, "c": 27.697}, "sites": [["Ba", "6c", 0, 0, 0.1326], ["Ba", "6c", 0, 0, 0.2906], ["Ti", "3a", 0, 0, 0], ["Re", "6c", 0, 0, 0.4185], ["O", "18h", 0.1578, 0.8422, 0.453], ["O", "18h", 0.1659, 0.8341, 0.6255]], "relaxed_in": "r²SCAN+U (U = 1.4 eV on Ti)", "before_relaxation": {"source": "a calculated one from the Open Quantum Materials Database", "space_group": "R-3m", "cell": {"a": 5.693, "c": 27.629}, "sites": [["Ba", "6c", 0, 0, 0.1326], ["Ba", "6c", 0, 0, 0.2901], ["Ti", "3a", 0, 0, 0], ["Re", "6c", 0, 0, 0.4187], ["O", "18h", 0.1592, 0.8408, 0.4544], ["O", "18h", 0.1653, 0.8347, 0.6251]]}}, "notes_on_the_results": {"notes": ["Through its 12 O, Ba1 shares faces with 7 Ba, 1 Ti and 3 Re, and corners with 9 Ba and 3 Re. Through its 12 O, Ba2 shares faces with 7 Ba, 3 Ti and 4 Re, and corners with 9 Ba. Through its 6 O, Ti shares faces with 8 Ba, and corners with 6 Re. Through its 6 O, Re shares faces with 7 Ba, and corners with 3 Ba and 3 Ti.", "The relaxed crystal is itself among the listed phases, one from OQMD.", "The Ti and Re ions lie on a symmetry axis and, by a rough count from the net moment, may have their d level partly filled, and no run started from a Jahn–Teller distortion that alternates from ion to ion. So r²SCAN+U could have missed a gap that needs such a distortion, or an order of the orbitals or charges.", "Occupations of the d shells' natural orbitals, out of 1 for each spin, with U = 1.4 eV on Ti: Ti, majority 0.27 × 2, 0.26, 0.25 × 2 and minority 0.25 × 2, 0.15 × 3.", "The electrons with a U may settle in several states, and this is the lowest that a search found in this cell.", "Its Fermi level lies about 0.7 eV above a gap of about 1.9 eV, with 2 electrons between them for every 19 atoms.", "The crystal comes out as a metal with its U, which suits insulators: a U favours moments, and an order of charges or orbitals that would open a gap can be missed."]}, "run_times": {"relaxation_and_ground_state": ["The learned potential PET-MAD, first guess at the structure, which DFT may not use (19 atoms): 11 s on 4 vCPUs (Intel Xeon).", "r²SCAN+U single point, 7 runs (19 atoms): from 11 s (25 k-points, spin-polarised, light settings) to 26 s (108 k-points, spin-polarised, light settings) on 4 vCPUs (Intel Xeon), summing to 2.2 min.", "r²SCAN+U single point, 11 runs: from 8 s (38 atoms, 64 k-points, spin-polarised, light settings) to 45 s (38 atoms, 54 k-points, spin-polarised, light settings) on 16 vCPUs, summing to 4.1 min.", "r²SCAN+U search for the lowest filling of the orbitals, 2 runs (19 atoms, 16 k-points, spin-polarised, light settings): 16 to 83 s each on 4 vCPUs (Intel Xeon).", "r²SCAN+U relaxation, 3 runs: from 19 s (19 atoms, 196 k-points, 7 steps) to 41 s (19 atoms, 196 k-points, spin-polarised, 6 steps) on 16 vCPUs (Intel Xeon), summing to 87 s.", "r²SCAN+U single point with band energies, 3 runs (19 atoms, 392 k-points, spin-polarised): from 12 s (bands at 11 k-points) to 19 s (bands at 98 k-points) on 16 vCPUs (AMD EPYC), summing to 47 s.", "r²SCAN+U single point with density of states (19 atoms, 108 k-points, 864-point k-mesh for the density of states, spin-polarised): 18 s on 16 vCPUs (AMD EPYC).", "r²SCAN+U+SOC single point with density of states (19 atoms, 108 k-points, 864-point k-mesh for the density of states): 98 s on 16 vCPUs (Intel Xeon).", "Together these used 2.5 vCPU-hours."]}}